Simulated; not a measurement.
{"series": "dissociative adsorption, as the site's atoms change (reaction: AsH₃(g) → AsH₂* + H*; crystal: Si₀.₅Ge₀.₅; face: (001)-2×1; cover of the other sites: none; site: the two atoms of one dimer; strain: that of growth on Si)", "what_changes": "the site's atoms", "about": "These values are gathered from the members' own records, and the series may have further members that aren't given here. A pair of members is compared in the methods that have both. The methods disagree on it if two put it in opposite orders, each by more than any stated margin, and it's otherwise too close to tell if one is within that margin. Signs are counted likewise. A percentage is null where the mean size is within the margin. Agreement between methods doesn't show that they're right.", "quantities": [{"quantity": "the barrier from the lowest earlier minimum on the surface to the saddle, in eV", "methods_and_checks": ["Plane-wave PAW DFT on slabs in the DFT code, with no zero-point terms. A learned potential proposed the structures, r²SCAN+rVV10 converged them, and any other method is a single point on those. This sort of step missed our check against measurements. Against 3 measured activation energies of hydrides' and HCl's sticking on Si(001) and Ge(001), with zero-point terms added and the lowest of our mechanisms for each, r²SCAN+rVV10 was off by 0.33 eV on average (98% of their mean size), and too low in each. On the same structures the error was 0.26 eV (77%) in HSE06-D3(BJ), 0.21 eV (62%) in rev-vdW-DF2, 0.19 eV (57%) in RPBE. An apparent activation energy of sticking is only a rough measure of the saddle's energy from the gas. RPBE has no dispersion term, so can put a state that dispersion binds, as it does a large adsorbed molecule, far too high. The methods' agreement is therefore also counted without it."], "members": [{"member": "at the two atoms of one dimer (bare Ge and bare Ge)", "r²SCAN+rVV10": 0.78, "HSE06-D3(BJ)": 0.91, "rev-vdW-DF2": 0.81, "RPBE": 0.79}, {"member": "at the two atoms of one dimer (bare Si and bare Ge)", "note": "Its own record lists a doubt. Its reaction energy is for the product in which AsH₂ goes to the Ge atom and H to the Si atom, and its other values are for a path on which AsH₂ goes to the Si atom and H to the Ge atom.", "r²SCAN+rVV10": 0.68, "HSE06-D3(BJ)": 0.79, "rev-vdW-DF2": 0.69, "RPBE": 0.7}, {"member": "at the two atoms of one dimer (bare Si and bare Si)", "r²SCAN+rVV10": 0.74, "HSE06-D3(BJ)": 0.82, "rev-vdW-DF2": 0.73, "RPBE": 0.69}], "agreement": {"margin": 0.03, "all methods but RPBE": {"on_each_member's_sign": {"agree": 3, "disagree": 0}, "on_each_pair's_order": {"agree": 2, "disagree": 0, "too_close_to_tell": 1}}, "all methods": {"on_each_member's_sign": {"agree": 3, "disagree": 0}, "on_each_pair's_order": {"agree": 2, "disagree": 0, "too_close_to_tell": 1}}, "HSE06-D3(BJ) against r²SCAN+rVV10": {"on_each_member's_sign": {"agree": 3, "disagree": 0}, "on_each_pair's_order": {"agree": 2, "disagree": 0, "too_close_to_tell": 1}, "mean_difference": 0.107, "mean_absolute_difference_as_percent_of_the_mean_size": 14.5, "mean_absolute_difference_in_changes_between_members_as_percent_of_their_mean_size": 50.0}, "rev-vdW-DF2 against r²SCAN+rVV10": {"on_each_member's_sign": {"agree": 3, "disagree": 0}, "on_each_pair's_order": {"agree": 3, "disagree": 0}, "mean_difference": 0.01, "mean_absolute_difference_as_percent_of_the_mean_size": 2.3, "mean_absolute_difference_in_changes_between_members_as_percent_of_their_mean_size": 40.0}, "RPBE against r²SCAN+rVV10": {"on_each_member's_sign": {"agree": 3, "disagree": 0}, "on_each_pair's_order": {"agree": 2, "disagree": 0, "too_close_to_tell": 1}, "mean_difference": -0.00667, "mean_absolute_difference_as_percent_of_the_mean_size": 3.6, "mean_absolute_difference_in_changes_between_members_as_percent_of_their_mean_size": 70.0}}}, {"quantity": "the largest rise on the whole way from the reactants to the products, any desorption included, in eV", "methods_and_checks": ["Plane-wave PAW DFT on slabs in the DFT code, with no zero-point terms. A learned potential proposed the structures, r²SCAN+rVV10 converged them, and any other method is a single point on those. This sort of step missed our check against measurements. Against 3 measured activation energies of hydrides' and HCl's sticking on Si(001) and Ge(001), with zero-point terms added and the lowest of our mechanisms for each, r²SCAN+rVV10 was off by 0.33 eV on average (98% of their mean size), and too low in each. On the same structures the error was 0.26 eV (77%) in HSE06-D3(BJ), 0.21 eV (62%) in rev-vdW-DF2, 0.19 eV (57%) in RPBE. An apparent activation energy of sticking is only a rough measure of the saddle's energy from the gas. RPBE has no dispersion term, so can put a state that dispersion binds, as it does a large adsorbed molecule, far too high. The methods' agreement is therefore also counted without it."], "members": [{"member": "at the two atoms of one dimer (bare Ge and bare Ge)", "r²SCAN+rVV10": 0.78, "HSE06-D3(BJ)": 0.91, "rev-vdW-DF2": 0.81, "RPBE": 0.79}, {"member": "at the two atoms of one dimer (bare Si and bare Ge)", "note": "Its own record lists a doubt. Its reaction energy is for the product in which AsH₂ goes to the Ge atom and H to the Si atom, and its other values are for a path on which AsH₂ goes to the Si atom and H to the Ge atom.", "r²SCAN+rVV10": 0.68, "HSE06-D3(BJ)": 0.79, "rev-vdW-DF2": 0.69, "RPBE": 0.7}, {"member": "at the two atoms of one dimer (bare Si and bare Si)", "r²SCAN+rVV10": 0.74, "HSE06-D3(BJ)": 0.82, "rev-vdW-DF2": 0.73, "RPBE": 0.69}], "agreement": {"margin": 0.03, "all methods but RPBE": {"on_each_member's_sign": {"agree": 3, "disagree": 0}, "on_each_pair's_order": {"agree": 2, "disagree": 0, "too_close_to_tell": 1}}, "all methods": {"on_each_member's_sign": {"agree": 3, "disagree": 0}, "on_each_pair's_order": {"agree": 2, "disagree": 0, "too_close_to_tell": 1}}, "HSE06-D3(BJ) against r²SCAN+rVV10": {"on_each_member's_sign": {"agree": 3, "disagree": 0}, "on_each_pair's_order": {"agree": 2, "disagree": 0, "too_close_to_tell": 1}, "mean_difference": 0.107, "mean_absolute_difference_as_percent_of_the_mean_size": 14.5, "mean_absolute_difference_in_changes_between_members_as_percent_of_their_mean_size": 50.0}, "rev-vdW-DF2 against r²SCAN+rVV10": {"on_each_member's_sign": {"agree": 3, "disagree": 0}, "on_each_pair's_order": {"agree": 3, "disagree": 0}, "mean_difference": 0.01, "mean_absolute_difference_as_percent_of_the_mean_size": 2.3, "mean_absolute_difference_in_changes_between_members_as_percent_of_their_mean_size": 40.0}, "RPBE against r²SCAN+rVV10": {"on_each_member's_sign": {"agree": 3, "disagree": 0}, "on_each_pair's_order": {"agree": 2, "disagree": 0, "too_close_to_tell": 1}, "mean_difference": -0.00667, "mean_absolute_difference_as_percent_of_the_mean_size": 3.6, "mean_absolute_difference_in_changes_between_members_as_percent_of_their_mean_size": 70.0}}}, {"quantity": "the saddle's energy from the gas, in eV", "methods_and_checks": ["Plane-wave PAW DFT on slabs in the DFT code, with no zero-point terms. A learned potential proposed the structures, r²SCAN+rVV10 converged them, and any other method is a single point on those. This sort of step missed our check against measurements. Against 3 measured activation energies of hydrides' and HCl's sticking on Si(001) and Ge(001), with zero-point terms added and the lowest of our mechanisms for each, r²SCAN+rVV10 was off by 0.33 eV on average (98% of their mean size), and too low in each. On the same structures the error was 0.26 eV (77%) in HSE06-D3(BJ), 0.21 eV (62%) in rev-vdW-DF2, 0.19 eV (57%) in RPBE. An apparent activation energy of sticking is only a rough measure of the saddle's energy from the gas. RPBE has no dispersion term, so can put a state that dispersion binds, as it does a large adsorbed molecule, far too high. The methods' agreement is therefore also counted without it."], "members": [{"member": "at the two atoms of one dimer (bare Ge and bare Ge)", "r²SCAN+rVV10": -0.08, "HSE06-D3(BJ)": -0.13, "rev-vdW-DF2": 0.14, "RPBE": 0.57}, {"member": "at the two atoms of one dimer (bare Si and bare Ge)", "note": "Its own record lists a doubt. Its reaction energy is for the product in which AsH₂ goes to the Ge atom and H to the Si atom, and its other values are for a path on which AsH₂ goes to the Si atom and H to the Ge atom.", "r²SCAN+rVV10": -0.29, "HSE06-D3(BJ)": -0.35, "rev-vdW-DF2": -0.08, "RPBE": 0.34}, {"member": "at the two atoms of one dimer (bare Si and bare Si)", "r²SCAN+rVV10": -0.34, "HSE06-D3(BJ)": -0.45, "rev-vdW-DF2": -0.16, "RPBE": 0.25}], "agreement": {"margin": 0.03, "all methods but RPBE": {"on_each_member's_sign": {"agree": 2, "disagree": 1}, "on_each_pair's_order": {"agree": 3, "disagree": 0}}, "all methods": {"on_each_member's_sign": {"agree": 0, "disagree": 3}, "on_each_pair's_order": {"agree": 3, "disagree": 0}}, "HSE06-D3(BJ) against r²SCAN+rVV10": {"on_each_member's_sign": {"agree": 3, "disagree": 0}, "on_each_pair's_order": {"agree": 3, "disagree": 0}, "mean_difference": -0.0733, "mean_absolute_difference_as_percent_of_the_mean_size": 31.0, "mean_absolute_difference_in_changes_between_members_as_percent_of_their_mean_size": 23.1}, "rev-vdW-DF2 against r²SCAN+rVV10": {"on_each_member's_sign": {"agree": 2, "disagree": 1}, "on_each_pair's_order": {"agree": 3, "disagree": 0}, "mean_difference": 0.203, "mean_absolute_difference_as_percent_of_the_mean_size": 85.9, "mean_absolute_difference_in_changes_between_members_as_percent_of_their_mean_size": 15.4}, "RPBE against r²SCAN+rVV10": {"on_each_member's_sign": {"agree": 0, "disagree": 3}, "on_each_pair's_order": {"agree": 3, "disagree": 0}, "mean_difference": 0.623, "mean_absolute_difference_as_percent_of_the_mean_size": 263.4, "mean_absolute_difference_in_changes_between_members_as_percent_of_their_mean_size": 23.1}}}, {"quantity": "the adsorption energy, in eV", "methods_and_checks": ["Plane-wave PAW DFT on slabs in the DFT code, with no zero-point terms. A learned potential proposed the structures, r²SCAN+rVV10 converged them, and any other method is a single point on those. This sort of step missed our check against measurements. Against 3 measured activation energies of hydrides' and HCl's sticking on Si(001) and Ge(001), with zero-point terms added and the lowest of our mechanisms for each, r²SCAN+rVV10 was off by 0.33 eV on average (98% of their mean size), and too low in each. On the same structures the error was 0.26 eV (77%) in HSE06-D3(BJ), 0.21 eV (62%) in rev-vdW-DF2, 0.19 eV (57%) in RPBE. An apparent activation energy of sticking is only a rough measure of the saddle's energy from the gas. RPBE has no dispersion term, so can put a state that dispersion binds, as it does a large adsorbed molecule, far too high. The methods' agreement is therefore also counted without it."], "members": [{"member": "at the two atoms of one dimer (bare Ge and bare Ge)", "r²SCAN+rVV10": -0.86, "HSE06-D3(BJ)": -1.04, "rev-vdW-DF2": -0.67, "RPBE": -0.22}, {"member": "at the two atoms of one dimer (bare Si and bare Ge)", "note": "Its own record lists a doubt. Its reaction energy is for the product in which AsH₂ goes to the Ge atom and H to the Si atom, and its other values are for a path on which AsH₂ goes to the Si atom and H to the Ge atom.", "r²SCAN+rVV10": -0.98, "HSE06-D3(BJ)": -1.14, "rev-vdW-DF2": -0.78, "RPBE": -0.36}, {"member": "at the two atoms of one dimer (bare Si and bare Si)", "r²SCAN+rVV10": -1.08, "HSE06-D3(BJ)": -1.27, "rev-vdW-DF2": -0.89, "RPBE": -0.43}], "agreement": {"margin": 0.03, "all methods but RPBE": {"on_each_member's_sign": {"agree": 3, "disagree": 0}, "on_each_pair's_order": {"agree": 3, "disagree": 0}}, "all methods": {"on_each_member's_sign": {"agree": 3, "disagree": 0}, "on_each_pair's_order": {"agree": 3, "disagree": 0}}, "HSE06-D3(BJ) against r²SCAN+rVV10": {"on_each_member's_sign": {"agree": 3, "disagree": 0}, "on_each_pair's_order": {"agree": 3, "disagree": 0}, "mean_difference": -0.177, "mean_absolute_difference_as_percent_of_the_mean_size": 18.2, "mean_absolute_difference_in_changes_between_members_as_percent_of_their_mean_size": 13.6}, "rev-vdW-DF2 against r²SCAN+rVV10": {"on_each_member's_sign": {"agree": 3, "disagree": 0}, "on_each_pair's_order": {"agree": 3, "disagree": 0}, "mean_difference": 0.193, "mean_absolute_difference_as_percent_of_the_mean_size": 19.9, "mean_absolute_difference_in_changes_between_members_as_percent_of_their_mean_size": 4.5}, "RPBE against r²SCAN+rVV10": {"on_each_member's_sign": {"agree": 3, "disagree": 0}, "on_each_pair's_order": {"agree": 3, "disagree": 0}, "mean_difference": 0.637, "mean_absolute_difference_as_percent_of_the_mean_size": 65.4, "mean_absolute_difference_in_changes_between_members_as_percent_of_their_mean_size": 13.6}}}, {"quantity": "the reaction energy, in eV", "methods_and_checks": ["Plane-wave PAW DFT on slabs in the DFT code, with no zero-point terms. A learned potential proposed the structures, r²SCAN+rVV10 converged them, and any other method is a single point on those. This sort of step missed our check against measurements. Against 3 measured activation energies of hydrides' and HCl's sticking on Si(001) and Ge(001), with zero-point terms added and the lowest of our mechanisms for each, r²SCAN+rVV10 was off by 0.33 eV on average (98% of their mean size), and too low in each. On the same structures the error was 0.26 eV (77%) in HSE06-D3(BJ), 0.21 eV (62%) in rev-vdW-DF2, 0.19 eV (57%) in RPBE. An apparent activation energy of sticking is only a rough measure of the saddle's energy from the gas. RPBE has no dispersion term, so can put a state that dispersion binds, as it does a large adsorbed molecule, far too high. The methods' agreement is therefore also counted without it."], "members": [{"member": "at the two atoms of one dimer (bare Ge and bare Ge)", "r²SCAN+rVV10": -1.75, "HSE06-D3(BJ)": -1.84, "rev-vdW-DF2": -1.39, "RPBE": -0.97}, {"member": "at the two atoms of one dimer (bare Si and bare Ge)", "note": "Its own record lists a doubt. Its reaction energy is for the product in which AsH₂ goes to the Ge atom and H to the Si atom, and its other values are for a path on which AsH₂ goes to the Si atom and H to the Ge atom.", "r²SCAN+rVV10": -2.08, "HSE06-D3(BJ)": -2.14, "rev-vdW-DF2": -1.75, "RPBE": -1.36}, {"member": "at the two atoms of one dimer (bare Si and bare Si)", "r²SCAN+rVV10": -2.44, "HSE06-D3(BJ)": -2.5, "rev-vdW-DF2": -2.14, "RPBE": -1.73}], "agreement": {"margin": 0.03, "all methods but RPBE": {"on_each_member's_sign": {"agree": 3, "disagree": 0}, "on_each_pair's_order": {"agree": 3, "disagree": 0}}, "all methods": {"on_each_member's_sign": {"agree": 3, "disagree": 0}, "on_each_pair's_order": {"agree": 3, "disagree": 0}}, "HSE06-D3(BJ) against r²SCAN+rVV10": {"on_each_member's_sign": {"agree": 3, "disagree": 0}, "on_each_pair's_order": {"agree": 3, "disagree": 0}, "mean_difference": -0.07, "mean_absolute_difference_as_percent_of_the_mean_size": 3.3, "mean_absolute_difference_in_changes_between_members_as_percent_of_their_mean_size": 4.3}, "rev-vdW-DF2 against r²SCAN+rVV10": {"on_each_member's_sign": {"agree": 3, "disagree": 0}, "on_each_pair's_order": {"agree": 3, "disagree": 0}, "mean_difference": 0.33, "mean_absolute_difference_as_percent_of_the_mean_size": 15.8, "mean_absolute_difference_in_changes_between_members_as_percent_of_their_mean_size": 8.7}, "RPBE against r²SCAN+rVV10": {"on_each_member's_sign": {"agree": 3, "disagree": 0}, "on_each_pair's_order": {"agree": 3, "disagree": 0}, "mean_difference": 0.737, "mean_absolute_difference_as_percent_of_the_mean_size": 35.2, "mean_absolute_difference_in_changes_between_members_as_percent_of_their_mean_size": 10.1}}}]}